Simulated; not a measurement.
{"formula": "KPb(CO3)2", "space_group": "C2/c", "property": "band gap", "method": {"name": "HSE06, without phonons or spin–orbit coupling, but for the values that name the coupling", "program": "dft", "known_error": "In our tests HSE06 closed several narrow gaps, of up to 0.3 eV, and an optical one of 0.75 eV. A zero can also be false where the real crystal has a lower symmetry."}, "notes": ["The calculation keeps the crystal's symmetry, so it could miss a gap that needs orbitals or charges to order, or atoms to pair."], "values": {"band_gap_eV": 0.0, "band_gap_with_spin_orbit_eV": 0.0}, "structure": {"cell": {"a": 9.201, "b": 9.78, "c": 6.843, "beta": 111.04}, "sites": [["K", "4e", 0, 0.0965, 0.25], ["Pb", "4e", 0, 0.6452, 0.25], ["C", "8f", 0.2359, 0.3864, 0.2515], ["O", "8f", 0.1212, 0.323, 0.1233], ["O", "8f", 0.1265, 0.166, 0.667], ["O", "8f", 0.227, 0.4912, 0.8179]], "relaxed_in": "r²SCAN", "starting_structure": "a calculated one from the Alexandria database"}, "ground_state": {"method": "r²SCAN", "program": "dft", "energy_above_hull_meV_per_atom": 48, "band_gap_eV": 0.0, "band_gap_with_spin_orbit_eV": 0.0, "magnetic_order": "none"}, "notes_on_the_results": {"notes": ["When HSE06 is made self-consistent with spin–orbit coupling, there is still no gap."]}, "run_times": {"this_property": ["HSE06 single point with band energies (20 atoms, 60 k-points, bands at 8 k-points): 15 s on 16 vCPUs (AMD EPYC).", "r²SCAN+SOC single point with band energies (20 atoms, 96 k-points, with a search for the band edges over many further k-points): 64 s on 16 vCPUs (Intel Xeon).", "HSE06+SOC single point with band energies (20 atoms, 60 k-points, bands at 1 k-point): 4.4 min on 32 vCPUs (Intel Xeon).", "Together these used 2.7 vCPU-hours."]}}